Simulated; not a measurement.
{"formula": "Cs2CaGeBr6", "space_group": "Fm-3m", "property": "band gap", "method": {"name": "HSE06, without phonons or spin–orbit coupling, but for the values that name the coupling", "program": "dft"}, "structure": {"cell": {"a": 11.189}, "sites": [["Cs", "8c", 0.25, 0.25, 0.25], ["Ca", "4a", 0, 0, 0], ["Ge", "4b", 0.5, 0.5, 0.5], ["Br", "24e", 0.2532, 0, 0]], "relaxed_in": "r²SCAN+rVV10", "starting_structure": "a calculated one from the Alexandria database"}, "values": {"band_gap_eV": 4.05, "gap_type": "direct", "valence_top_at": "L", "conduction_bottom_at": "L", "least_direct_gap_eV": 4.05, "band_gap_with_spin_orbit_eV": 4.01}, "ground_state": {"method": "r²SCAN+rVV10", "program": "dft", "energy_above_hull_meV_per_atom": 28, "band_gap_eV": 3.54, "magnetic_order": "none"}, "notes_on_the_results": {"notes": ["The gap with spin–orbit coupling is HSE06's, less the 0.04 eV that the coupling takes from the gap in r²SCAN on this structure."], "on_the_method": {"known_error": "In our tests on ten ionic halides to which it gave 4 to 6 eV, HSE06 was 1.1 to 2.6 eV narrower than the measured band gap."}}, "run_times": {"this_property": ["HSE06 single point with band energies (10 atoms, 16 k-points, bands at 2 k-points): 6 s on 16 vCPUs (AMD EPYC).", "r²SCAN single point, 2 runs (10 atoms): 7 s (3×3×3 k-mesh) and 9 s (5×5×5 k-mesh) on 4 vCPUs (Intel Xeon).", "r²SCAN single point with band energies, 2 runs (10 atoms, 3×3×3 k-mesh): 9 s (bands at 3 k-points) and 13 s (bands at 22 k-points) on 4 vCPUs (Intel Xeon).", "r²SCAN+SOC single point with band energies (10 atoms, 3×3×3 k-mesh, with a search for the band edges over many further k-points): 14 s on 16 vCPUs (Intel Xeon).", "Together these used 7.9 vCPU-minutes.", "Of these, the runs added for a study of the band edges with spin–orbit coupling (methods run: r²SCAN, r²SCAN+SOC) used 6.3 vCPU-minutes.", "A calculation may also rest on runs that weren't added for it."]}}